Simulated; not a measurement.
{"series": "Ge in the voids of amorphous Ta–N", "what_changes": "the share of N", "about": "These values are gathered from the members' own records, and the series may have further members that aren't given here. A pair of members is compared in the methods that have both. The methods disagree on it if two put it in opposite orders, each by more than any stated margin, and it's otherwise too close to tell if one is within that margin. Signs are counted likewise. A percentage is null where the mean size is within the margin. Agreement between methods doesn't show that they're right.", "quantities": [{"quantity": "the mean solution energy of an extra atom that was put into a void, against its element, in eV", "methods_and_checks": ["Plane-wave PAW DFT, on paths that a learned potential proposed, in cells of 100 to 120 atoms that learned potentials quenched. The other methods are single points on them, and PBEsol's and RPBE's are scaled to their own volumes. This missed its check. It rests on three loose measurements of Cu's activation energy, with a mark of 25% on average. The last probably includes the energy of solution, and our mean top over the element is 58% under it. We found no value that we could use for amorphous Ta–N, Ta–Si–N, Ti–Si–N, W–N or a carbide. In 32 scored cases in metallic glasses the same barrier was on average 53% off, and too low in all. So these single hops' barriers and rates shouldn't be taken for those of long-range diffusion. No solution energy was checked. Sites differ, so in nitrides and carbides a case's mean solution energy has a standard error of about 0.24 eV (34% of its typical size), and its mean barrier one of 0.23 eV (18%). In other hosts those are 0.16 eV (26%) and 0.18 eV (16%)."], "members": [{"member": "amorphous Ta₄N", "note": "Its record has doubts on 1 of 6 places.", "r²SCAN": -1.09, "PBEsol": -1.18, "RPBE": -0.89}, {"member": "amorphous Ta₂N", "note": "In 1 of 6 places it took a host atom's site. Its record has doubts on 2 of 6 places.", "PBEsol": -0.66, "RPBE": -0.21}, {"member": "amorphous TaN", "note": "In 2 of 6 places it took a host atom's site. Its record has doubts on 2 of 6 places.", "PBEsol": 0.94, "RPBE": 1.45}, {"member": "amorphous Ta₄N₅", "note": "Its record has doubts on 3 of 6 places.", "r²SCAN": 1.15, "PBEsol": 0.77, "RPBE": 1.23}]}, {"quantity": "the mean barrier of the lowest single hop that was found from where it came to rest, in eV", "methods_and_checks": ["Plane-wave PAW DFT, on paths that a learned potential proposed, in cells of 100 to 120 atoms that learned potentials quenched. The other methods are single points on them, and PBEsol's and RPBE's are scaled to their own volumes. This missed its check. It rests on three loose measurements of Cu's activation energy, with a mark of 25% on average. The last probably includes the energy of solution, and our mean top over the element is 58% under it. We found no value that we could use for amorphous Ta–N, Ta–Si–N, Ti–Si–N, W–N or a carbide. In 32 scored cases in metallic glasses the same barrier was on average 53% off, and too low in all. So these single hops' barriers and rates shouldn't be taken for those of long-range diffusion. No solution energy was checked. Sites differ, so in nitrides and carbides a case's mean solution energy has a standard error of about 0.24 eV (34% of its typical size), and its mean barrier one of 0.23 eV (18%). In other hosts those are 0.16 eV (26%) and 0.18 eV (16%)."], "members": [{"member": "amorphous Ta₄N", "note": "Its record has doubts on 1 of 6 places.", "r²SCAN": 2.12, "PBEsol": 2.05, "RPBE": 1.94}, {"member": "amorphous Ta₂N", "note": "In 1 of 6 places it took a host atom's site. Its record has doubts on 2 of 6 places.", "r²SCAN": 2.3, "PBEsol": 2.31, "RPBE": 2.08}, {"member": "amorphous TaN", "note": "In 2 of 6 places it took a host atom's site. Its record has doubts on 2 of 6 places.", "r²SCAN": 2.68, "PBEsol": 2.67, "RPBE": 2.46}, {"member": "amorphous Ta₄N₅", "note": "Its record has doubts on 3 of 6 places.", "PBEsol": 2.01, "RPBE": 2.06}]}, {"quantity": "the mean energy at that hop's top, against the guest's element, in eV", "methods_and_checks": ["Plane-wave PAW DFT, on paths that a learned potential proposed, in cells of 100 to 120 atoms that learned potentials quenched. The other methods are single points on them, and PBEsol's and RPBE's are scaled to their own volumes. This missed its check. It rests on three loose measurements of Cu's activation energy, with a mark of 25% on average. The last probably includes the energy of solution, and our mean top over the element is 58% under it. We found no value that we could use for amorphous Ta–N, Ta–Si–N, Ti–Si–N, W–N or a carbide. In 32 scored cases in metallic glasses the same barrier was on average 53% off, and too low in all. So these single hops' barriers and rates shouldn't be taken for those of long-range diffusion. No solution energy was checked. Sites differ, so in nitrides and carbides a case's mean solution energy has a standard error of about 0.24 eV (34% of its typical size), and its mean barrier one of 0.23 eV (18%). In other hosts those are 0.16 eV (26%) and 0.18 eV (16%)."], "members": [{"member": "amorphous Ta₄N", "note": "Its record has doubts on 1 of 6 places.", "r²SCAN": 1.03, "PBEsol": 0.87, "RPBE": 1.05}, {"member": "amorphous Ta₂N", "note": "In 1 of 6 places it took a host atom's site. Its record has doubts on 2 of 6 places.", "r²SCAN": 1.96, "PBEsol": 1.65, "RPBE": 1.87}, {"member": "amorphous TaN", "note": "In 2 of 6 places it took a host atom's site. Its record has doubts on 2 of 6 places.", "r²SCAN": 4.11, "PBEsol": 3.6, "RPBE": 3.91}, {"member": "amorphous Ta₄N₅", "note": "Its record has doubts on 3 of 6 places.", "PBEsol": 2.78, "RPBE": 3.29}]}]}